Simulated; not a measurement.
{"formula": "TlClO4", "space_group": "Pnma", "property": "orbital make-up of the electronic states", "method": {"name": "r²SCAN, with Löwdin's projections of the states", "program": "our DFT code", "known_error": "In our tests on 61 crystals, our DFT code and VASP agreed within 0.05 eV on a centre and 1 point on a share nine times in ten, but another choice of orbitals often changes a share by 10 to 60% of itself, and typically moves a centre by 0.1 eV, or by 0.3 for an early metal's d and 0.7 for a metal's p."}, "notes": ["Our DFT code projects the states on free atoms' orbitals, made orthogonal by Löwdin's method, and our own script averages over energy, so counts and shares are approximate.", "A shell's centre is the mean energy of the middle 80% of its filled states, over all its element's atoms, and its marks are the means around their 10% and 90% points. Its count includes its share of the bonds, so a formally empty shell has one too.", "Energies are from the valence-band top, and states are counted down to −12 eV, or −17 for Tl 6s. A shell may have gaps between its marks, so its centre is a mean and needn't be a level. Weight in a distant band can pull a mark far out, and the centre too.", "The shares of the highest filled and the lowest empty state are means over any states that are degenerate with them. Those within 0.3 eV can differ, since a flatter band nearby can outweigh that state.", "The rest of the states lies in shells that aren't named, such as most elements' outer s, or in no orbital, as between the atoms.", "These states are calculated without spin–orbit coupling, which would split Tl 6p.", "The remaining notes are on the crystal's structure and ground state.", "The gap in r²SCAN is typically 20 to 30% too narrow, by our tests.", "With spin–orbit coupling a gap in r²SCAN is usually too narrow, so it needn't be nearer the real one than the gap without."], "caution": "Some of these results are doubtful; see the notes after them.", "values": {"filled_shells": {"Tl 6s": {"electrons_per_atom": 2.0, "centre_eV": -1.73, "lower_mark_eV": -4.1, "upper_mark_eV": -0.3}, "Tl 6p": {"electrons_per_atom": 0.4, "centre_eV": -4.68, "lower_mark_eV": -10.2, "upper_mark_eV": -1.6}, "Cl 3p": {"electrons_per_atom": 1.4, "centre_eV": -7.33, "lower_mark_eV": -7.5, "upper_mark_eV": -6.1}, "O 2p": {"electrons_per_atom": 4.7, "centre_eV": -2.86, "lower_mark_eV": -7.5, "upper_mark_eV": -0.4}}, "shares_within_0.3_eV_of_the_valence_band_top_percent": {"O 2p": 75, "Tl 6s": 23, "Tl 6p": 1, "the rest": 1}, "shares_within_0.3_eV_of_the_conduction_band_bottom_percent": {"Tl 6p": 75, "O 2p": 5, "Cl 3p": 4, "the rest": 16}, "shares_of_the_highest_filled_state_percent": {"O 2p": 68, "Tl 6s": 31, "the rest": 1}, "shares_of_the_lowest_empty_state_percent": {"Tl 6p": 76, "Cl 3p": 4, "O 2p": 3, "the rest": 16}}, "structure": {"cell": {"a": 9.28, "b": 5.77, "c": 7.476}, "sites": [["Tl", "4c", 0.1782, 0.25, 0.1673], ["Cl", "4c", 0.0723, 0.25, 0.6901], ["O", "4c", 0.192, 0.25, 0.5652], ["O", "4c", 0.4369, 0.25, 0.9041], ["O", "8d", 0.0822, 0.045, 0.8035]], "relaxed_in": "r²SCAN", "starting_structure": "a calculated one from the Materials Cloud three-dimensional crystals database, as copied in the data set Massive Atomic Diversity"}, "ground_state": {"method": "r²SCAN", "program": "our DFT code", "energy_above_hull_meV_per_atom": 104, "magnetic_order": "none"}, "notes_on_the_results": {"notes": ["What a shell has below the lowest energy that is counted, as in the 2s bands of N, O and F, is left out, so its count can be short. That limit may run through a band here, so the marks and centres of Tl 6p may depend on it.", "The remaining notes are on the crystal's structure and ground state.", "Learned potentials relaxed some other structures of this formula and put them higher, and DFT didn't calculate them, so one may still be lower."]}, "run_times": {"this_property": ["Our DFT code, r²SCAN single point with density of states (24 atoms, 60 k-points, 480-point k-mesh for the density of states): 41 s on 16 vCPUs (AMD EPYC)."]}}